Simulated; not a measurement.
{"formula": "KMn2PdBr8", "space_group": "P-1", "property": "magnetic ground state among collinear orders", "method": {"name": "r²SCAN+U+rVV10 (U = 1.7 eV on Mn)", "program": "dft", "known_error": "On oxides and halides with a U in our tests, it told rightly whether a magnet has a net moment or is an antiferromagnet in 158 of 184, missed measured ordered moments by 0.3 μB on average, and gave an order to 10 of 11 that really have none. Its competing phases and elements may have used any of our builds. Put on one zero, their energies agreed within 0.13 meV per atom in nine of ten, but about one magnetic run in fifty ended in another state."}, "notes": ["The moments are spins alone, and a site's is that within a sphere whose radius is about 0.4 of its atom's shortest bond.", "A label such as Br3 counts that element's sites, in the structure's order."], "caution": "Some of these results are doubtful; see the notes after them.", "values": {"magnetic_order": "antiferromagnetic", "kind_of_order_is_decided_in_this_method": false, "net_moment_μB_per_formula_unit": 0.0, "site_moments_μB": {"Mn": [4.34, -4.34], "Pd": [0.49, -0.49], "Br3": [0.1, -0.1]}, "list_of_orders": [{"order": "Mn opposed to Pd (spins opposed in all of the Mn–Pd pairs at 4.36 Å and none of the Mn–Mn pairs at 6.25 Å)", "energy_meV_per_magnetic_atom": -24}, {"order": "the ground state's order (spins opposed in 2/3 of the Mn–Pd pairs at 4.36 Å and 1/3 of the Mn–Mn pairs at 6.25 Å)", "energy_meV_per_magnetic_atom": -22}, {"order": "spins opposed in all of the Mn–Pd pairs at 4.36 Å and all of the Mn–Mn pairs at 6.25 Å", "energy_meV_per_magnetic_atom": -21}, {"order": "parallel spins (0.7 μB on Pd)", "energy_meV_per_magnetic_atom": 0}]}, "structure": {"cell": {"a": 6.505, "b": 6.572, "c": 9.134, "alpha": 91.85, "beta": 92.88, "gamma": 116.66}, "sites": [["K", "1a", 0, 0, 0], ["Mn", "2i", 0.3379, 0.6714, 0.269], ["Pd", "1b", 0, 0, 0.5], ["Br", "2i", 0.0402, 0.3196, 0.674], ["Br", "2i", 0.3001, 0.9565, 0.6549], ["Br", "2i", 0.3171, 0.2957, 0.328], ["Br", "2i", 0.3296, 0.6807, 0.0019]], "relaxed_in": "r²SCAN+U+rVV10 (U = 1.7 eV on Mn)", "starting_structure": "a calculated one from the Alexandria database"}, "ground_state": {"method": "r²SCAN+U+rVV10", "program": "dft", "energy_above_hull_meV_per_atom": 100}, "notes_on_the_results": {"notes": ["By their coarse meshes of k-points, the list's energies can be several meV off.", "The crystal's relaxation began in space group P-3 with 12 atoms in the primitive cell, and didn't keep that symmetry.", "The magnetic order is undecided, since the states that were compared may fill their orbitals differently. The values are for the one that ends lowest. Spins are parallel out to 4.26 Å, and opposed in all of the Mn–Pd pairs at 4.29 Å and in all at 4.60 Å.", "This is the lowest state found from 14 collinear starts. The list's distances and energies, per Mn or Pd atom, are from rougher runs with fewer k-points, on the structure to which parallel spins first relaxed. With the two compared states relaxed and with the full k-points, this state lies 49 meV per Mn or Pd atom below parallel spins. The order that is lowest in the list ends 1.1 meV per Mn or Pd atom above this one. The list leaves out further states, from −18.9 up.", "This order ends lower than in the list, after a relaxation that strains the crystal by up to 6.0% and shifts atoms by up to 0.14 Å.", "The starting structure's symmetry leaves electrons in a partly filled degenerate level, which this order's lower symmetry splits. Parallel spins weren't found with it split alike, so the difference between the two isn't a coupling of spins alone.", "The crystal has moments on Pd, which has no U, and in our tests on such compounds the gap in r²SCAN+U+rVV10 was typically a third of HSE06's."]}}